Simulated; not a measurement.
{"formula": "Sc3Co2Ge4", "space_group": "C2/m", "property": "relaxed structure and formation energy", "method": {"name": "r²SCAN", "program": "dft", "known_error": "On magnetic metals in our tests, it missed measured formation enthalpies by 0.08 eV per atom and volumes by 2% on average. Its competing phases and elements may have used any of our builds. Put on one zero, their energies agreed within 0.13 meV per atom in nine of ten, but about one magnetic run in fifty ended in another state."}, "notes": ["A learned potential took the relaxation's first steps, and DFT finished it. No distortion of lower symmetry was looked for, except any that an order of spins or orbitals brings, so the crystal may be unstable against one.", "The hull is built from a list of measured and predicted phases of these elements, in the same method. Most of those were relaxed by a learned potential and then loosely by DFT, which in a few left the potential's cell as it was.", "In our tests the cohesive energies of 22 transition metals missed by 0.4 eV per atom on average, and a compound carries its elements' errors in proportion.", "The states at the Fermi level are averaged over about 0.1 eV.", "A label such as Sc1 counts that element's sites, in the structure's order.", "The formation energy is relative to hcp Sc (ferromagnetic in r²SCAN, unlike the real metal; the moments lower that metal by about 40 meV per Sc atom), ferromagnetic fcc Co (lower in r²SCAN than its usual form) and diamond Ge.", "Our list of phases has no other structure of this formula, so none was compared.", "r²SCAN puts the magnetic metals Cr, Fe and Co too low in energy beside many of their compounds, so one that has been made can seem unstable, most of all where that element is among its competing phases. In our tests, the formation energies of CoSb, Co₂P, Zr₂Co, HfCo₂, FeGe, FeSi and Cr₃Si lay about 0.1 to 0.2 eV per atom above measured ones, but those of Pt's alloys with Cr or Fe (CrPt₃, FePt, FePt₃ and Fe₃Pt) lay about as far below.", "r²SCAN can give a metal moments that are too large, or that the real one lacks, and can choose the wrong order."], "structure": {"cell": {"a": 10.139, "b": 4.021, "c": 7.69, "beta": 109.04}, "sites": [["Sc", "2a", 0, 0, 0], ["Sc", "4i", 0.3704, 0, 0.3108], ["Co", "4i", 0.3122, 0, 0.6312], ["Ge", "4i", 0.0863, 0, 0.3975], ["Ge", "4i", 0.2937, 0, 0.9248]], "relaxed_in": "r²SCAN", "before_relaxation": {"source": "a calculated one from the Alexandria database", "space_group": "C2/m", "cell": {"a": 10.173, "b": 4.043, "c": 7.699, "beta": 108.92}, "sites": [["Sc", "2a", 0, 0, 0], ["Sc", "4i", 0.3716, 0, 0.3095], ["Co", "4i", 0.3107, 0, 0.6271], ["Ge", "4i", 0.0861, 0, 0.3959], ["Ge", "4i", 0.2939, 0, 0.9233]]}}, "values": {"formation_energy_eV_per_atom": -0.667, "energy_above_hull_meV_per_atom": 0, "cohesive_energy_eV_per_atom": 4.78, "band_gap_eV": 0.0, "states_at_fermi_level_per_eV_per_atom": 0.53, "unenhanced_sommerfeld_coefficient_mJ_per_K2_per_mol_of_atoms": 1.25, "density_g_per_cm3": 6.09, "volume_Å3_per_atom": 16.46, "magnetic_order": "antiferromagnetic", "kind_of_order_is_decided_in_this_method": true, "net_moment_μB_per_formula_unit": 0.0, "dimensions_of_bonding": 3, "is_polar": false, "nearest_neighbours_Å": {"Co–Ge": 2.3, "Sc–Co": 2.71, "Sc–Ge": 2.81}, "neighbours": {"Sc1": "8 Ge (4 at 2.82, 2 at 2.89 and 2 at 3.21 Å), 4 Co at 3.49 Å and 6 Sc (4 at 3.68 and 2 at 3.74 Å)", "Sc2": "4 Co (1 at 2.71, 2 at 2.86 and 1 at 3.10 Å), 8 Ge at 2.81 to 3.16 Å and 4 Sc (1 at 3.22, 2 at 3.68 and 1 at 3.74 Å)", "Co": "4 Ge (2 at 2.30, 1 at 2.33 and 1 at 2.41 Å), 4 Sc (1 at 2.71, 2 at 2.86 and 1 at 3.10 Å) and 2 Co at 2.84 Å", "Ge1": "3 Co (2 at 2.30 and 1 at 2.41 Å), 1 Ge at 2.71 Å and 6 Sc (3 at 2.89, 2 at 2.94 and 1 at 3.16 Å)", "Ge2": "1 Co at 2.33 Å, 2 Ge at 2.61 Å and 6 Sc (5 at 2.81 to 2.85 and 1 at 3.21 Å)"}, "lowest_mixture_of_other_formulas": [{"formula": "Sc4Co4Ge7", "space_group": "I4/mmm", "share_of_atoms": 0.556, "formation_energy_eV_per_atom": -0.565, "structure_is_from": "the Materials Project"}, {"formula": "ScGe", "space_group": "Cmcm", "share_of_atoms": 0.222, "formation_energy_eV_per_atom": -0.895, "structure_is_from": "the Materials Project"}, {"formula": "ScCoGe", "space_group": "Pnma", "share_of_atoms": 0.222, "formation_energy_eV_per_atom": -0.686, "structure_is_from": "the Materials Project"}], "energy_above_that_mixture_meV_per_atom": -2}, "notes_on_the_results": {"notes": ["The relaxed crystal is itself among the listed phases, one from Alexandria."]}, "run_times": {"relaxation_and_ground_state": ["The learned potential PET-OMat, first guess at the structure, which DFT may not use (9 atoms): 10 s on 4 vCPUs (AMD EPYC).", "r²SCAN single point, 2 runs (9 atoms): 10 s (240 k-points, light settings) and 18 s (72 k-points, spin-polarised) on 4 vCPUs (AMD EPYC).", "r²SCAN single point, 18 runs (spin-polarised): from 10 s (9 atoms, 240 k-points, light settings) to 52 s (18 atoms, 288 k-points) on 16 vCPUs (AMD EPYC), summing to 6.6 min.", "r²SCAN relaxation, 3 runs (spin-polarised): from 22 s (9 atoms, 288 k-points, 6 steps) to 56 s (18 atoms, 144 k-points, 6 steps) on 16 vCPUs (AMD EPYC), summing to 1.8 min.", "r²SCAN single point with band energies (18 atoms, 288 k-points, bands at 388 k-points, spin-polarised): 2.4 min on 16 vCPUs (AMD EPYC).", "Together these used 2.9 vCPU-hours."]}}